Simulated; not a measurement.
{"formula": "MgCrO4", "space_group": "Cmcm", "property": "lattice thermal conductivity", "of": {"temperature_K": 600}, "method": {"name": "the phonons' Boltzmann equation with three-phonon, four-phonon and isotope scattering, and wave-like tunnelling between branches, on forces from r²SCAN", "program": "The DFT code, phono3py 4.13 and FourPhonon 1.3, with our own scripts for the force constants", "known_error": "In our test of r²SCAN near 300 K on 44 crystals that are bonded in three dimensions, it lay typically 13% above single crystals' measured values and 50% above polycrystals', and one in ten was off by a factor of 2."}, "notes": ["The crystal is taken as perfectly ordered, and any mixing of its elements on one kind of site, as in a solid solution, would usually lower the conductivity, and greatly if their masses differ widely.", "The conductivity is a mean over directions, for the perfect lattice as it is at 0 K, whether or not that survives to this temperature.", "The force constants were fitted to the forces in 118 randomly displaced supercells, with Born charges found by perturbation theory with r²SCAN.", "The strongest bonds set the cubic forces' share, which says little of a loosely held atom.", "The carriers' medians are weighted by the heat that each mode carries, and that of the free path needn't be the product of the other two. These medians follow whichever modes still carry the heat, so more scattering can raise them.", "Branches are counted from the lowest at each wavevector.", "The phonons' mesh has 630 wavevectors, and a listed mode's share of the heat is that of all its equivalent wavevectors together. The modes nearest Γ also stand for the longer waves that the mesh misses, so their shares, and those of the lowest frequencies, depend on the mesh. The four-phonon rates are sampled at random, so the lifetime and share of a mode that is scattered mostly that way can be far off.", "Tunnelling between branches is in the conductivity, and is left out of the shares of the heat and of the medians.", "The grains' walls are taken to scatter every phonon. The values by axis within one grain have the bulk crystal's tunnelling.", "An element's sites are numbered in the order in which the structure lists them.", "Wavevectors q are in the reciprocal axes of the conventional cell.", "The remaining notes are on the crystal's structure and ground state.", "In a chromate or an alkali metal's vanadate, the gap in r²SCAN can be too wide, as four were by 15 to 23% in our tests."], "values": {"conductivity_W_per_m_K": 4.5, "conductivity_by_axis_W_per_m_K": {"a": 6.2, "b": 4.0, "c": 3.5}, "isotopically_pure_conductivity_W_per_m_K": 4.6, "conductivity_in_100_nm_grains_W_per_m_K": 3.9, "conductivity_by_axis_within_one_100_nm_grain_W_per_m_K": {"a": 5.3, "b": 3.3, "c": 3.0}, "frequency_below_which_heat_is_carried_in_100_nm_grains_cm-1": {"50%": 110, "90%": 269}, "percent_of_heat_by_the_lowest_three_branches_in_100_nm_grains": 59, "lattice_thermal_diffusivity_mm2_per_s": 1.5, "isochoric_heat_capacity_MJ_per_m3_K": 3.06, "heat_carriers": {"median_free_path_nm": 9.4, "median_speed_km_per_s": 3.3, "median_lifetime_ps": 2.9, "percent_of_heat_capacity_that_carries_half_the_heat": 2.1}, "frequency_below_which_heat_is_carried_cm-1": {"50%": 102, "90%": 251}, "percent_of_heat_by_frequency_cm-1": {"0 to 50": 18, "50 to 100": 32, "100 to 150": 23, "150 to 200": 10, "200 to 250": 8, "250 to 300": 4, "300 to 350": 2, "over 350": 5}, "percent_of_heat_by_branch": {"1": 23, "2": 20, "3": 21, "4": 6, "5": 5, "6": 4, "7 to 36": 22}, "modes_that_carry_the_most_heat": [{"branch": 3, "at": "q = (1/9, 0, 0)", "equivalent_wavevectors": 2, "frequency_cm-1": 54, "speed_km_per_s": 7.7, "lifetime_ps": 12, "percent_of_heat": 2.5}, {"branch": 3, "at": "q = (1/9, 1/5, 0)", "equivalent_wavevectors": 4, "frequency_cm-1": 69, "speed_km_per_s": 6.8, "lifetime_ps": 7.1, "percent_of_heat": 2.4}, {"branch": 2, "at": "q = (1/9, 0, 1/7)", "equivalent_wavevectors": 4, "frequency_cm-1": 37, "speed_km_per_s": 3.5, "lifetime_ps": 27, "percent_of_heat": 2.4}, {"branch": 3, "at": "q = (0, 1/5, 0)", "equivalent_wavevectors": 2, "frequency_cm-1": 49, "speed_km_per_s": 5.9, "lifetime_ps": 12, "percent_of_heat": 2.0}, {"branch": 1, "at": "q = (0, 1/5, 0)", "equivalent_wavevectors": 2, "frequency_cm-1": 29, "speed_km_per_s": 3.5, "lifetime_ps": 28, "percent_of_heat": 1.6}, {"branch": 1, "at": "q = (1/9, 0, 0)", "equivalent_wavevectors": 2, "frequency_cm-1": 24, "speed_km_per_s": 3.5, "lifetime_ps": 34, "percent_of_heat": 1.5}, {"branch": 3, "at": "q = (1/9, 1/5, 1/7)", "equivalent_wavevectors": 8, "frequency_cm-1": 81, "speed_km_per_s": 6.1, "lifetime_ps": 3.1, "percent_of_heat": 1.5}, {"branch": 3, "at": "q = (0, 1/5, 1/7)", "equivalent_wavevectors": 4, "frequency_cm-1": 64, "speed_km_per_s": 5.4, "lifetime_ps": 6.1, "percent_of_heat": 1.3}], "heat_capacity_weighted_anharmonic_linewidth_percent_of_frequency": 3.5, "cubic_forces_at_classical_thermal_displacements_percent_of_harmonic": 19, "four_phonon_percent_of_heat_carrying_phonons_scattering": 16, "tunnelling_percent_of_conductivity": 11}, "structure": {"cell": {"a": 5.485, "b": 8.314, "c": 6.345}, "sites": [["Mg", "4a", 0, 0, 0], ["Cr", "4c", 0, 0.3587, 0.25], ["O", "8f", 0, 0.2467, 0.0438], ["O", "8g", 0.2479, 0.973, 0.25]], "relaxed_in": "r²SCAN", "starting_structure": "a calculated one from the Materials Project"}, "ground_state": {"method": "r²SCAN", "program": "dft", "energy_above_hull_meV_per_atom": 0, "magnetic_order": "none"}, "notes_on_the_results": {"notes": ["The conductivity would be 21% higher without four-phonon scattering, and unchanged in the relaxation-time approximation.", "Our own correction for the longest sound waves, which phono3py's mesh samples poorly, gives 9% of the conductivity.", "Tunnelling isn't calculated again for the mean values without four-phonon scattering, with one isotope of each element and in grains, but is held at 0.51 W/(m K).", "By the fitted force constants, the lowest optical mode at Γ is 133 cm⁻¹, moving the atoms mostly along c, with 61% of its kinetic energy on O (58% on O1) and 39% on Cr; and the lowest mode of the waves that double the cell, at q = (1/2, 1/2, 0), is 96 cm⁻¹, moving the atoms mostly along b, with 47% of its kinetic energy on O (26% on O1 and 21% on O2), 35% on Cr and 18% on Mg.", "A separate calculation of its harmonic spectrum, by frozen waves, found no imaginary mode at its own wavevectors."]}, "run_times": {"this_property": ["Drawing of randomly displaced supercells: 2 s on 4 vCPUs (AMD EPYC).", "r²SCAN single point, 110 runs: from 10 s (36 atoms, 6 k-points) to 40 s (60 atoms, 6 k-points) on 4 vCPUs (AMD EPYC), summing to 37 min.", "r²SCAN single point, 12 runs: from 7 s (60 atoms, 2×2×2 k-mesh) to 15 s (60 atoms, 12 k-points) on 16 vCPUs (AMD EPYC), summing to 2.2 min.", "r²SCAN DFPT permittivity and Born charges with their ground state (12 atoms, 128 k-points, further k-points of its own for the field's response): 18 s on 4 vCPUs (Intel Xeon Platinum 8375C).", "phono3py and FourPhonon, phonon Boltzmann transport with three-phonon scattering and randomly sampled four-phonon processes, after a fit of force constants to given forces (12 atoms, 630 three-phonon q-points): 3.6 min on 16 vCPUs (AMD EPYC).", "Together these used 4.0 vCPU-hours."]}}